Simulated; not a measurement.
{"formula": "BaY2Si2O7F2", "space_group": "P-1", "property": "point defect", "of": {"defect": "N on O's site", "site": ["O", "2i", 0.3171, 0.0689, 0.3476]}, "method": {"name": "HSE06 supercell at one k-point, with the atoms held where r²SCAN left them after a search in PBEsol, and corrected for its size", "program": "VASP 6.6.1, with our DFT code for the band gap and the permittivities, and pydefect 0.10.1 for the correction"}, "notes": ["Charges from +1 to −1 were calculated, in a supercell of 84 atoms whose images lie 10.0 Å apart. There, at one mean-value k-point, away from Γ, VASP relaxed eleven defect structures with PBEsol, and then, with r²SCAN, the best at each charge that the defect held. A relaxation stops, often at its first step in the second functional, once it is predicted to gain under 4 meV more in the first or 8 meV in the second, and that gain is counted. One that runs out of steps may have up to 50 meV left. The size correction (after Kumagai and Oba) uses a static permittivity of 9.1 to 10.8 by axis. Of three sites it is on the one that is lowest at a charge of −1, by 0.76 and 1.10 eV in PBEsol. Its other charges were started only there, and on another site its levels may differ. Of the seven sites that O has, only three were calculated.", "Only the nearest neighbours are listed, so longer bonds may be left out.", "The remaining notes are on the crystal's structure and ground state.", "The gap in r²SCAN is typically 20 to 30% too narrow, by our tests."], "caution": "Some of these results are doubtful; see the notes after them.", "structure": {"cell": {"a": 5.168, "b": 6.842, "c": 11.744, "alpha": 92.96, "beta": 102.14, "gamma": 111.48}, "sites": [["Ba", "2i", 0.094, 0.3803, 0.2497], ["Y", "2i", 0.1729, 0.2017, 0.624], ["Y", "2i", 0.3166, 0.1948, 0.9559], ["Si", "2i", 0.2722, 0.9321, 0.218], ["Si", "2i", 0.372, 0.7516, 0.5656], ["O", "2i", 0.0215, 0.2737, 0.7909], ["O", "2i", 0.1272, 0.8534, 0.5558], ["O", "2i", 0.1722, 0.0587, 0.1168], ["O", "2i", 0.2942, 0.554, 0.6399], ["O", "2i", 0.3171, 0.0689, 0.3476], ["O", "2i", 0.4253, 0.7027, 0.4395], ["O", "2i", 0.448, 0.1183, 0.7846], ["F", "2i", 0.2862, 0.8261, 0.9457], ["F", "2i", 0.346, 0.4817, 0.0705]], "relaxed_in": "r²SCAN", "starting_structure": "a measured one from the Crystallography Open Database"}, "values": {"host_band_gap_eV": 6.93, "stable_charges": [1, 0, -1], "transition_levels": [{"charges": "+1/0", "above_valence_band_eV": 1.56, "below_conduction_band_eV": 5.37}, {"charges": "0/-1", "above_valence_band_eV": 2.13, "below_conduction_band_eV": 4.8}]}, "ground_state": {"method": "r²SCAN", "program": "our DFT code", "energy_above_hull_meV_per_atom": 0, "magnetic_order": "none"}, "notes_on_the_results": {"notes": ["VASP then ran HSE06 on three of the defect's structures and on the perfect cell, with the atoms held. Those are the states that were stable in r²SCAN or might become so, and the hybrid hasn't tested any other charge. The valence-band top is the perfect cell's highest level, moved by r²SCAN's step from its k-point to the true top, and the gap of 6.9 eV is HSE06's by our DFT code.", "As the Fermi level rises through the gap, the defect's charge goes from +1 to 0, then −1. (+1/0) lies 1.56 eV above the valence-band top and 5.37 eV below the conduction-band bottom. (0/−1) lies 2.13 eV above the valence-band top and 4.80 eV below the conduction-band bottom.", "Counting from the valence-band top, the study from r²SCAN's energies, in the same gap, has (+1/0) at 1.35 eV; (0/−1) at 2.25 eV.", "At a charge of −1, it has 2 Si at 1.68 Å and 1 Y at 2.43 Å, where O had 2 Si at 1.68 Å. At a charge of 0, with one unpaired electron and 73% of the atoms' spin on one N, it has 2 Si at 1.75 Å and 1 Y at 2.58 Å, where O had 2 Si at 1.68 Å and 1 Y at 2.63 Å. At a charge of +1, it has 1 O at 1.54 Å and 2 Si at 1.81 Å, where O had 2 Si at 1.68 Å, and lies 0.6 Å off the site, and one O atom has moved 0.8 Å towards the defect's site.", "HSE06 often makes so wide a gap too narrow, by a few tenths of an eV or, in the widest, by over 2 eV, so levels may lie further from one edge or both than is given, and one just inside the true gap may be missed."], "on_the_method": {"known_error": "Only two deep acceptors' levels were checked, which were 0.06 and 0.13 eV deeper than measured."}}, "run_times": {"this_property": ["Our DFT code, r²SCAN single point (28 atoms, 30 k-points): 21 s on 4 vCPUs (Intel Xeon Platinum 8488C).", "Our DFT code, HSE06 single point with band energies (28 atoms, 18 k-points, bands at 1 k-point): 2.9 min on 16 vCPUs (AMD EPYC).", "Our DFT code, r²SCAN single point with band energies (28 atoms, 72 k-points, bands at 4 k-points): 14 s on 16 vCPUs (AMD EPYC).", "Our DFT code, r²SCAN DFPT Γ-point phonons, permittivity and Born charges with their ground state (28 atoms, 30 k-points, further k-points of its own for the field's response): 90 s on 16 vCPUs (AMD EPYC).", "pydefect, finite-size charge corrections, 12 runs: 2 to 4 s each on 4 vCPUs, summing to 32 s.", "Its runs, timed or not, include those on the perfect crystal, and the semilocal search for the defect's structures."]}}